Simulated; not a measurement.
{"formula": "La2Rh3Ga", "space_group": "R-3m", "property": "orbital make-up of the electronic states", "method": {"name": "r²SCAN, with Löwdin's projections of the states", "program": "our DFT code", "known_error": "In our tests on 61 crystals, our DFT code and VASP agreed within 0.05 eV on a centre and 1 point on a share nine times in ten, but another choice of orbitals often changes a share by 10 to 60% of itself, and typically moves a centre by 0.1 eV, or by 0.3 for an early metal's d and 0.7 for a metal's p."}, "notes": ["Our DFT code projects the states on free atoms' orbitals, made orthogonal by Löwdin's method, and our own script averages over energy, so counts and shares are approximate.", "A shell's centre is the mean energy of the middle 80% of its filled states, over all its element's atoms, and its marks are the means around their 10% and 90% points. Its count includes its share of the bonds, so a formally empty shell has one too.", "Energies are from the Fermi level, and states are counted down to −12 eV, or −17 for La 5d, Ga 4s and Ga 4p. A shell may have gaps between its marks, so its centre is a mean and needn't be a level. Weight in a distant band can pull a mark far out, and the centre too.", "Densities of states are of both spins, and are converged to about 5%, except beside narrow peaks and in dips. Those at the Fermi level are averaged over about 0.1 eV, so beside a steep edge they take in its tail.", "The rest of the states lies in shells that aren't named, such as most elements' outer s, or in no orbital, as between the atoms. Most metals' empty p shells aren't projected on, so their neighbours' counts and shares take in part of that weight.", "The d shell of La is wide enough to take in part of the neighbours' states, so its weight in the filled states and at the Fermi level can be too high.", "The f shell of La is empty in the free atom, so its count is mixed in from other states, and its weight in the filled states and at the Fermi level depends much on the projection."], "values": {"filled_shells": {"La 5d": {"electrons_per_atom": 2.2, "centre_eV": -2.77, "lower_mark_eV": -5.3, "upper_mark_eV": -0.7}, "La 4f": {"electrons_per_atom": 0.2, "centre_eV": -2.06, "lower_mark_eV": -3.7, "upper_mark_eV": -0.5}, "Rh 4d": {"electrons_per_atom": 8.3, "centre_eV": -2.48, "lower_mark_eV": -3.9, "upper_mark_eV": -1.2}, "Ga 4s": {"electrons_per_atom": 1.1, "centre_eV": -7.29, "lower_mark_eV": -7.9, "upper_mark_eV": -4.6}, "Ga 4p": {"electrons_per_atom": 2.1, "centre_eV": -2.9, "lower_mark_eV": -4.6, "upper_mark_eV": -0.6}}, "states_at_the_fermi_level_per_eV_per_atom": 0.38, "mean_states_per_eV_per_atom_in_ranges_from_the_fermi_level": {"−1.5 to 0 eV": 0.74, "−0.3 to 0 eV": 0.39, "0 to 0.3 eV": 0.39, "0 to 1.5 eV": 0.67}, "shares_at_the_fermi_level_percent": {"Rh 4d": 37, "La 5d": 29, "Ga 4p": 14, "La 4f": 5, "the rest": 14}, "states_at_the_fermi_level_per_eV_per_atom_of_its_element": {"La 5d": 0.33, "La 4f": 0.055, "Rh 4d": 0.28, "Ga 4s": 0.009, "Ga 4p": 0.33}}, "structure": {"cell": {"a": 5.767, "c": 11.912}, "sites": [["La", "6c", 0, 0, 0.3653], ["Rh", "9d", 0.5, 0, 0.5], ["Ga", "3a", 0, 0, 0]], "relaxed_in": "r²SCAN", "starting_structure": "a calculated one from the Alexandria database"}, "ground_state": {"method": "r²SCAN", "program": "our DFT code", "energy_above_hull_meV_per_atom": 0, "magnetic_order": "none"}, "notes_on_the_results": {"notes": ["Within 1.5 eV of the Fermi level the density of states, per eV and atom and averaged over about 0.1 eV, is highest (1.86) at −1.40 eV. Within 1.5 eV of the Fermi level it is lowest (0.37) at +0.05 eV."]}, "run_times": {"this_property": ["Our DFT code, r²SCAN single point with density of states (6 atoms, 8×8×8 k-mesh, 14×14×14 k-mesh for the density of states): 14 s on 16 vCPUs (AMD EPYC)."]}}